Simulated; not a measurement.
{"molecule": "Sc(SiMe3)Cl2", "what": "The cross section and rate for the ionisation of dichloro(trimethylsilyl)scandium by electrons, with its polarisability, in the gas", "formula": "C3H9Cl2ScSi", "ligands": {"SiMe3": "trimethylsilyl"}, "about": "Each species is calculated as one molecule in vacuum, in its lowest form found. Molecules are chosen to fill series, and some have never been made.", "series": ["The ions of M(SiMe3)Cl2, in the gas", "The ions of ScCl2X, in the gas"], "method": {"structure": "The lowest form found of the neutral, a singlet, from starts that the learned potential OrbMol-v2 proposed. It was relaxed in ωB97X-D3(BJ), in PySCF.", "cross_section": "The binary-encounter-Bethe (BEB) model of Kim and Rudd (Phys. Rev. A 50, 3954), a formula with no fitted constant, on the binding and kinetic energies of Hartree–Fock orbitals from PySCF 2.15.1. Those are in def2-TZVP. The level with the largest share (97%) of the orbital that ωB97X-D3(BJ)'s ion lacks is moved to ωB97M-V's vertical ionisation energy, as is any that lies above that, and the others keep Hartree–Fock's energies, which are often too deep. The rates depend strongly on those levels, so they're rougher than the peak. It's the total over all the ions that a collision gives, but leaves out excitation followed by autoionisation. Orbitals of like energies are listed together. Atoms beyond Ne have that basis uncontracted, and SBKJC core potentials, after Huo and Kim (Chem. Phys. Lett. 319, 576). Ionisation from those cores is left out.", "on_G₀W₀'s_levels": "The same sum, on ωB97X-D3(BJ)'s orbitals in that basis, with their binding energies from PySCF's G₀W₀ (density-fitted, by analytic continuation), and with no level moved. Each estimates a band of the photoelectron spectrum, without spin–orbit coupling, though beyond about 20 eV a real band often breaks up into satellites. Levels that DFT puts deeper than 40 eV only keep DFT's energies, and are marked so. A level's make-up is Löwdin's, in the free atoms' orbitals.", "dipole_and_polarisability": "ωB97M-V without its VV10 term, in PySCF, with all electrons in x2c-TZVPPall and diffuse functions. The polarisability is the electronic part alone, from the dipole in small static fields."}, "checks_against_measurements": ["On 1 measured peak cross section of a transition metal's compound, BEB on Hartree–Fock's levels is off by 0.30 Å² (2.0%), but that is too few to judge. BEB on G₀W₀'s levels is off by 9.7%.", "The rates, and the cross sections away from the peak, aren't checked.", "On 23 measured first photoelectron bands of transition metals' compounds (mostly closed shells), G₀W₀ is off by a mean of 0.25 eV (2.6%) and at most 0.7 eV, which passes the limit of 5% that was set beforehand. Their deeper levels aren't checked.", "On 16 measured polarisabilities (of hydrides, halides, three metallocenes and OsO4), ωB97M-V is off by a mean of 0.31 Å³ (3.6%), which passes the limit of 6% that was set beforehand, as do its trends. It had no case like this one, so this counts as unchecked."], "vertical_ionisation_energy_eV": {"ωB97M-V": 8.25, "PBE0-D3(BJ)": 8.0, "r²SCAN-D4": 7.83, "B2GP-PLYP-D3(BJ)": 8.11, "CCSD(T)": 8.25}, "Hartree–Fock_orbitals_[binding_eV,kinetic_eV,electrons]": [[8.9, 25.4, 2, "moved to the ionisation energy"], [11.6, 28.0, 4], [12.7, 22.3, 6], [12.8, 22.4, 2], [13.3, 26.9, 2], [14.2, 25.8, 4], [14.6, 25.6, 4], [15.2, 23.9, 4], [15.5, 22.6, 2], [16.9, 18.9, 2], [25.0, 32.9, 4], [26.1, 28.4, 2], [28.9, 15.7, 4], [45.9, 57.0, 6], [73.7, 32.6, 2], [304.8, 435.9, 6]], "BEB_cross_section_Å²": {"10 eV": 0.431, "12 eV": 0.972, "15 eV": 3.22, "20 eV": 8.68, "30 eV": 15.7, "50 eV": 21.0, "70 eV": 21.8, "100 eV": 20.9, "200 eV": 16.2, "500 eV": 9.3, "1000 eV": 5.59}, "its_peak": {"eV": 69, "Å²": 21.8}, "BEB_rate_coefficient_for_Maxwellian_electrons_m³_per_s": {"kT = 2 eV": {"value": 6.7e-16, "with_the_methods'_highest_and_lowest_ionisation_energies": [6.7e-16, 8.2e-16]}, "kT = 3 eV": {"value": 4.9e-15, "with_the_methods'_highest_and_lowest_ionisation_energies": [4.9e-15, 5.5e-15]}, "kT = 5 eV": {"value": 3.1e-14, "with_the_methods'_highest_and_lowest_ionisation_energies": [3.1e-14, 3.3e-14]}, "kT = 10 eV": {"value": 1.6e-13, "with_the_methods'_highest_and_lowest_ionisation_energies": [1.6e-13, 1.6e-13]}}, "on_G₀W₀'s_levels": {"G₀W₀_levels_[binding_eV,kinetic_eV,electrons,make-up]": [[8.3, 29.7, 2, "42% Si 3p"], [10.8, 28.6, 4, "68% C 2p"], [11.8, 22.8, 6, "94% Cl 3p"], [12.0, 23.4, 2, "86% Cl 3p"], [12.3, 28.2, 2, "89% Cl 3p"], [13.0, 26.5, 2, "85% Cl 3p"], [13.7, 26.5, 6, "59% C 2p, 38% H 1s"], [14.4, 23.7, 6, "58% C 2p, 33% H 1s"], [15.4, 19.3, 2, "52% C 2p, 28% Si 3s"], [22.0, 33.8, 4, "52% C 2s, 38% H 1s"], [22.8, 28.5, 2, "49% C 2s, 33% H 1s"], [24.1, 15.9, 4, "90% Cl 3s"], [40.2, 56.4, 6, "99% Sc 3p", "DFT's"], [63.2, 32.3, 2, "98% Sc 3s", "DFT's"], [278.9, 435.5, 6, "99% C 1s", "DFT's"]], "BEB_cross_section_Å²": {"10 eV": 0.374, "12 eV": 1.11, "15 eV": 4.33, "20 eV": 10.4, "30 eV": 18.1, "50 eV": 23.7, "70 eV": 24.4, "100 eV": 23.2, "200 eV": 17.8, "500 eV": 10.2, "1000 eV": 6.1}, "its_peak": {"eV": 67, "Å²": 24.4}, "BEB_rate_coefficient_for_Maxwellian_electrons_m³_per_s": {"kT = 2 eV": 7.8e-16, "kT = 3 eV": 6e-15, "kT = 5 eV": 3.7e-14, "kT = 10 eV": 1.8e-13}, "agreement": "Its first level, at 8.30 eV, is 1% above ωB97M-V's vertical ionisation energy. Its peak is 12% above that on Hartree–Fock's levels, and its rate at kT = 3 eV is 21% above theirs."}, "in_ωB97M-V": {"dipole_moment_D": 1.12, "mean_polarisability_Å³": 20.4}, "atoms_in_ωB97X-D3(BJ)_Å": "Sc 0.000 0.000 0.000; C -3.221 -2.011 -0.357; Si -1.412 -2.264 0.118; C -0.663 -3.491 -1.110; C -1.352 -3.058 1.829; H -3.314 -1.570 -1.362; H -3.757 -2.975 -0.358; H -3.739 -1.342 0.350; H 0.389 -3.718 -0.871; H -1.222 -4.442 -1.086; H -0.701 -3.110 -2.144; H -1.889 -4.022 1.825; H -1.820 -2.418 2.593; H -0.314 -3.250 2.145; Cl 1.867 -0.079 1.319; Cl -0.716 1.381 -1.676", "run_times": ["ωB97X-D3(BJ) relaxations of a neutral species, with its vibrations, and its single points in four functionals and with spin–orbit coupling, and its ions at that structure, its Hartree–Fock orbitals and its dipole in small fields, in PySCF (16 atoms): 956 s on 8 vCPUs (Intel Xeon).", "ωB97X-D3(BJ) single points of a neutral and its cation, with the neutral's Hartree–Fock orbitals and G0W0 levels, in PySCF (16 atoms): 158 s on 8 vCPUs (AMD EPYC)."]}